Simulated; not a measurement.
{"formula": "C18H16CoN6O2S2", "space_group": "P-1", "property": "one free layer's structure and bands, and the energy to peel it off the crystal", "method": {"name": "r²SCAN+rVV10, with HSE06 for the gap that is marked so", "program": "dft", "known_error": "Layers with moments or a Hubbard U are all but untested against measurement, and in our tests of r²SCAN+rVV10 on others its exfoliation energies lay within the wide scatter of measurements for three crystals and 35% under the one measurement for a fourth, the gaps of 11 monolayers were on average a fifth narrower than tunnelling spectra give on a substrate (which itself narrows them), and the ionisation energies of three dichalcogenides were within 0.15 eV of the usual values on a substrate, so that with the narrow gaps their affinities came out 0.4 to 0.6 eV too large, while wide-gap BN's ionisation energy was 1.5 eV too small. Those tests were all without HSE06."}, "notes": ["Here k is in the reciprocal vectors of the layer's cell.", "The layer's values leave out spin–orbit coupling.", "The free layer keeps the order of spins that it has within the crystal, and no other was tried.", "The shortest contact between the crystal's layers is H–H.", "The layer was relaxed with about 14 Å of vacuum between its images, keeping its symmetry, and wasn't tested for distortions or unstable vibrations. Its cell is converged to about 0.3% by its stress, with any steps made between relaxations in fixed cells.", "The space group and the ground state are the bulk crystal's, as are the sizes of the errors in the later notes, though their warnings about the method hold for the layer too.", "The remaining notes are on the crystal's structure and ground state.", "Without a U, the gap in r²SCAN+rVV10 of a compound with moments on an open d shell can be several times too narrow.", "r²SCAN+rVV10 can choose the wrong magnetic order, or give one to a crystal that really has none."], "caution": "Some of these results are doubtful; see the notes after them.", "structure": {"free_layer": {"layer_group_in_its_standard_setting": "p-1", "cell": {"a": 7.588, "b": 9.494, "gamma": 100.69}, "columns": ["element", "x", "y", "height_Å", "moment_within_its_sphere_μB"], "atoms": [["Co", 0.0, 0.0, 0.0, 2.52], ["C", 0.9381, 0.201, -2.4, 0.0], ["C", 0.4806, 0.8351, -1.887, 0.0], ["C", 0.6605, 0.8875, -1.642, 0.0], ["C", 0.1697, 0.7496, -1.007, 0.01], ["C", 0.8926, 0.5747, -0.841, 0.0], ["C", 0.3683, 0.7889, -0.81, -0.01], ["C", 0.3778, 0.1482, -0.625, 0.0], ["C", 0.1771, 0.4947, -0.478, 0.0], ["C", 0.5584, 0.2047, -0.47, 0.0], ["C", 0.4416, 0.7953, 0.47, 0.0], ["C", 0.8229, 0.5053, 0.478, 0.0], ["C", 0.6222, 0.8518, 0.625, 0.0], ["C", 0.6317, 0.2111, 0.81, -0.01], ["C", 0.1074, 0.4253, 0.841, 0.0], ["C", 0.8303, 0.2504, 1.007, 0.01], ["C", 0.3395, 0.1125, 1.642, 0.0], ["C", 0.5194, 0.1649, 1.887, 0.0], ["C", 0.0619, 0.799, 2.4, 0.0], ["O", 0.088, 0.8457, -1.357, 0.01], ["O", 0.9121, 0.1543, 1.357, 0.01], ["N", 0.985, 0.1347, -1.511, 0.02], ["N", 0.0878, 0.6145, -0.78, 0.01], ["N", 0.7301, 0.898, -0.406, 0.04], ["N", 0.2699, 0.102, 0.406, 0.04], ["N", 0.9122, 0.3855, 0.78, 0.01], ["N", 0.015, 0.8653, 1.511, 0.02], ["H", 0.4287, 0.8326, -2.897, 0.0], ["H", 0.7531, 0.9251, -2.445, 0.0], ["H", 0.8572, 0.4995, -1.671, 0.0], ["H", 0.3152, 0.1377, -1.603, 0.0], ["H", 0.6404, 0.2389, -1.342, 0.0], ["H", 0.1483, 0.4166, -1.29, 0.0], ["H", 0.8386, 0.6712, -1.019, 0.0], ["H", 0.3213, 0.5323, -0.421, 0.0], ["H", 0.6787, 0.4677, 0.421, 0.0], ["H", 0.1614, 0.3288, 1.019, 0.0], ["H", 0.8517, 0.5834, 1.29, 0.0], ["H", 0.3596, 0.7611, 1.342, 0.0], ["H", 0.6848, 0.8623, 1.603, 0.0], ["H", 0.1428, 0.5005, 1.671, 0.0], ["H", 0.2469, 0.0749, 2.445, 0.0], ["H", 0.5713, 0.1674, 2.897, 0.0], ["S", 0.8721, 0.2935, -3.586, 0.01], ["S", 0.1279, 0.7065, 3.586, 0.01]], "relaxed_in": "r²SCAN+rVV10"}, "bulk_crystal": {"cell": {"a": 7.577, "b": 7.699, "c": 9.423, "alpha": 101.43, "beta": 99.26, "gamma": 117.08}, "sites": [["Co", "1a", 0, 0, 0], ["C", "2i", 0.0225, 0.853, 0.3955], ["C", "2i", 0.1729, 0.3798, 0.2931], ["C", "2i", 0.2087, 0.0483, 0.5067], ["C", "2i", 0.2201, 0.7612, 0.0546], ["C", "2i", 0.2492, 0.15, 0.7832], ["C", "2i", 0.3774, 0.721, 0.0977], ["C", "2i", 0.4012, 0.9188, 0.7756], ["C", "2i", 0.428, 0.115, 0.8161], ["C", "2i", 0.4318, 0.1067, 0.1761], ["O", "2i", 0.1963, 0.2122, 0.8929], ["N", "2i", 0.0946, 0.2348, 0.1847], ["N", "2i", 0.1532, 0.1149, 0.6403], ["N", "2i", 0.2454, 0.9501, 0.0915], ["H", "2i", 0.0226, 0.2734, 0.5559], ["H", "2i", 0.0586, 0.8105, 0.2917], ["H", "2i", 0.0677, 0.6409, 0.9836], ["H", "2i", 0.2517, 0.7864, 0.7108], ["H", "2i", 0.2591, 0.1717, 0.4552], ["H", "2i", 0.3367, 0.022, 0.5387], ["H", "2i", 0.3489, 0.5653, 0.062], ["H", "2i", 0.4471, 0.2574, 0.2041], ["S", "2i", 0.2797, 0.5757, 0.4429]], "relaxed_in": "r²SCAN+rVV10", "starting_structure": "a measured one from the Crystallography Open Database"}}, "values": {"exfoliation_energy_meV_per_Å2": 16.2, "exfoliation_energy_meV_per_atom": 25, "layer_band_gap_eV": 1.43, "layer_gap_is_direct": null, "layer_least_direct_gap_within_one_spin_eV": 1.43, "layer_least_direct_gap_at": "k = (0.5, 0)", "layer_band_gap_hse06_eV": 2.95, "layer_ionisation_energy_eV": 5.33, "layer_electron_affinity_eV": 3.9, "layer_magnetic_order": "ferromagnetic", "layer_net_moment_μB_per_formula_unit": 3.0, "layer_thickness_between_outermost_nuclei_Å": 7.17, "layer_strain_when_freed_percent": {"least": -1.1, "greatest": 1.5}, "layer_spacing_in_the_crystal_Å": 6.52, "shortest_contact_between_layers_Å": 2.05}, "ground_state": {"method": "r²SCAN+rVV10", "program": "dft", "energy_above_hull_meV_per_atom": 227, "magnetic_order": "ferromagnetic", "kind_of_order_is_decided_in_this_method": false}, "notes_on_the_results": {"notes": ["The layer changes its shape when it's freed, with atoms moving by up to 0.9 Å.", "The layer's gap comes out indirect, with its valence top at Γ and its conduction bottom at k = (0.5, 0), but by under 0.1 eV, too little for the method to settle.", "In HSE06, by the DFT code, at the same positions and without spin–orbit coupling, the layer's gap is 2.95 eV. The crystal's gap in HSE06 is 3.03 eV.", "The remaining notes are on the crystal's structure and ground state.", "The magnetic order is undecided, since the lowest states are too close to rank with confidence. The spins lie 7.6 Å or more apart and hardly couple, so they would be paramagnetic at all but the lowest temperatures."]}, "run_times": {"this_property": ["r²SCAN+rVV10 single point, 9 runs (45 atoms, spin-polarised): from 27 s to 53 s (both of those: 45 k-points) on 16 vCPUs (AMD EPYC), summing to 5.1 min.", "r²SCAN+rVV10 relaxation in a fixed cell, 6 runs (45 atoms, spin-polarised): from 35 s (9 k-points, cell with vacuum, 8 steps) to 1.9 min (45 k-points, 14 steps) on 16 vCPUs (AMD EPYC), summing to 6.9 min.", "r²SCAN+rVV10 single point with band energies, 2 runs (45 atoms, 9 k-points, spin-polarised, cell with vacuum): 84 s (bands at 57 k-points) and 93 s (bands at 58 k-points) on 16 vCPUs (AMD EPYC).", "HSE06 single point with band energies (45 atoms, 4 k-points, bands at 2 k-points, spin-polarised, cell with vacuum): 93 s on 32 vCPUs (AMD EPYC).", "HSE06 single point with band energies (45 atoms, 18 k-points, bands at 2 k-points, spin-polarised): 2.4 min on 16 vCPUs (AMD EPYC).", "Together these used 5.4 vCPU-hours."]}}